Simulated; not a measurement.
{"formula": "NaVO(PO4)", "space_group": "P2_1/c", "property": "electric field gradients and quadrupole couplings", "method": {"name": "r²SCAN+U (U = 1 eV on V)", "program": "dft", "known_error": "In our tests on 74 crystals, none a known magnet or with a U, 83 quadrupole couplings lay typically 10% from the measured ones, but small ones can be far off, and in four salts with nearly degenerate d orbitals Fe's Mössbauer splittings were mostly 1.6 to 3 times too large."}, "notes": ["The gradients are for atoms at rest. Vzz is the tensor's principal value of largest size. A coupling is the size of eQVzz/h, for the isotope's tabulated quadrupole moment Q (Stone, IAEA, INDC(NDS)-0833, 2021). A site's number counts its element's sites in the structure's order.", "The gradients are those of the magnetic state, whose order, uneven filling of the orbitals or slight distortion can give a site a gradient or an asymmetry that the structure's symmetry forbids. Where it makes a site's atoms differ, the largest is given. An NQR line leaves out the hyperfine field of that order, which would split it.", "The remaining notes are on the crystal's structure and ground state.", "r²SCAN+U can choose the wrong magnetic order, or give one to a crystal that really has none.", "A U can give moments to a compound with one d electron that really has none, as it does the metal SrVO₃, and VO₂, whose ions really pair."], "caution": "Some of these results are doubtful; see the notes after them.", "structure": {"cell": {"a": 6.525, "b": 8.452, "c": 7.029, "beta": 114.88}, "sites": [["Na", "4e", 0.2447, 0.0842, 0.221], ["V", "4e", 0.2542, 0.7608, 0.477], ["P", "4e", 0.2497, 0.0672, 0.7485], ["O", "4e", 0.0623, 0.1724, 0.5914], ["O", "4e", 0.1549, 0.5376, 0.3736], ["O", "4e", 0.2482, 0.6825, 0.7495], ["O", "4e", 0.3564, 0.5361, 0.1325], ["O", "4e", 0.4278, 0.1818, 0.8987]], "relaxed_in": "r²SCAN+U (U = 1 eV on V)", "starting_structure": "a measured one from the Crystallography Open Database"}, "values": {"sites": {"Na": {"Vzz_1e21_V_per_m2": 1.4, "asymmetry": 0.48, "Vzz_axis": "at 81° to its shortest bond (to O)", "isotope": "23Na", "quadrupole_coupling_size_MHz": 3.53, "highest_NQR_line_MHz": 1.83}, "V": {"Vzz_1e21_V_per_m2": 1.04, "asymmetry": 0.68, "isotope": "51V", "quadrupole_coupling_size_MHz": 1.31, "highest_NQR_line_MHz": 0.268}, "P": {"Vzz_1e21_V_per_m2": -0.57, "asymmetry": 0.62}, "O1": {"Vzz_1e21_V_per_m2": 10.2, "asymmetry": 0.27, "isotope": "17O", "quadrupole_coupling_size_MHz": 6.33, "highest_NQR_line_MHz": 1.87}, "O2": {"Vzz_1e21_V_per_m2": 9.61, "asymmetry": 0.32, "isotope": "17O", "quadrupole_coupling_size_MHz": 5.95, "highest_NQR_line_MHz": 1.75}, "O3": {"Vzz_1e21_V_per_m2": 0.76, "asymmetry": 0.86, "isotope": "17O", "quadrupole_coupling_size_MHz": 0.471, "highest_NQR_line_MHz": 0.128}, "O4": {"Vzz_1e21_V_per_m2": 9.63, "asymmetry": 0.23, "isotope": "17O", "quadrupole_coupling_size_MHz": 5.96, "highest_NQR_line_MHz": 1.77}, "O5": {"Vzz_1e21_V_per_m2": 10.3, "asymmetry": 0.22, "isotope": "17O", "quadrupole_coupling_size_MHz": 6.37, "highest_NQR_line_MHz": 1.89}}}, "ground_state": {"method": "r²SCAN+U", "program": "dft", "energy_above_hull_meV_per_atom": 0, "magnetic_order": "antiferromagnetic"}, "notes_on_the_results": {"notes": ["Where the asymmetry is near 1, Vzz's sign and axis say little.", "The remaining notes are on the crystal's structure and ground state.", "The electrons with a U may settle in several states, and this is the lowest that a search found in this cell."]}, "run_times": {"this_property": ["r²SCAN+U single point with electric field gradients (32 atoms, 120 k-points, spin-polarised): 73 s on 16 vCPUs (AMD EPYC)."]}}